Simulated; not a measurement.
{"series": "recombinative desorption, as the reaction changes (crystal: Si; face: (001)-2×1; cover of the other sites: H; site: neighbouring atoms of two dimers in one row; top layers: with its top three layers of Ge)", "what_changes": "the reaction", "about": "These values are gathered from the members' own records, and the series may have further members that aren't given here. A pair of members is compared in the methods that have both. The methods disagree on it if two put it in opposite orders, each by more than any stated margin, and it's otherwise too close to tell if one is within that margin. Signs are counted likewise. A percentage is null where the mean size is within the margin. Agreement between methods doesn't show that they're right.", "quantities": [{"quantity": "the largest rise on the whole way from the reactants to the products, any desorption included, in eV", "methods_and_checks": ["Plane-wave PAW DFT on slabs in the DFT code, with no zero-point terms. A learned potential proposed the structures, r²SCAN+rVV10 converged them, and any other method is a single point on those. This sort of step missed our check against measurements. Against 6 measured barriers to the desorption of H₂ from Si, Ge and diamond, and of HCl and HBr from Ge, with zero-point terms added and the lowest of our mechanisms for each, r²SCAN+rVV10 was off by 0.33 eV on average (15% of their mean size), and too high in 4. On the same structures the error was 0.34 eV (15%) in HSE06-D3(BJ), 0.43 eV (19%) in rev-vdW-DF2, 0.49 eV (21%) in RPBE. Of 8 differences over 0.3 eV between those cases, r²SCAN+rVV10 had the right sign in 8, and was off by 0.63 eV (39%) on average. Most of the references rest on desorption peaks with an assumed prefactor, and are uncertain by about 15%. The largest misses, on diamond, are each for one mechanism. RPBE has no dispersion term, so can put a state that dispersion binds, as it does a large adsorbed molecule, far too high. The methods' agreement is therefore also counted without it. A value “on a cluster” is a hybrid's on the slab, corrected to the named method on a cluster that is cut from it, and so isn't independent of that hybrid's."], "members": [{"member": "Cl* + H* → HCl(g), at neighbouring atoms of two dimers in one row (Ge–Cl and Ge–H)", "note": "Its own record lists a doubt. Its saddle is very loose, or another motion's. The program warned of one of its states in HSE06-D3(BJ).", "r²SCAN+rVV10": 2.47, "HSE06-D3(BJ)": 2.63, "rev-vdW-DF2": 1.93, "RPBE": 1.63}, {"member": "H* + H* → H₂(g), at neighbouring atoms of two dimers in one row (Ge–H and Ge–H)", "note": "No saddle was found.", "r²SCAN+rVV10": 1.69, "HSE06-D3(BJ)": 1.72, "rev-vdW-DF2": 1.37, "RPBE": 1.38}], "agreement": {"margin": 0.03, "all methods but RPBE": {"on_each_member's_sign": {"agree": 2, "disagree": 0}, "on_each_pair's_order": {"agree": 1, "disagree": 0}}, "all methods": {"on_each_member's_sign": {"agree": 2, "disagree": 0}, "on_each_pair's_order": {"agree": 1, "disagree": 0}}, "HSE06-D3(BJ) against r²SCAN+rVV10": {"on_each_member's_sign": {"agree": 2, "disagree": 0}, "on_each_pair's_order": {"agree": 1, "disagree": 0}, "mean_difference": 0.095, "mean_absolute_difference_as_percent_of_the_mean_size": 4.6, "mean_absolute_difference_in_changes_between_members_as_percent_of_their_mean_size": 16.7}, "rev-vdW-DF2 against r²SCAN+rVV10": {"on_each_member's_sign": {"agree": 2, "disagree": 0}, "on_each_pair's_order": {"agree": 1, "disagree": 0}, "mean_difference": -0.43, "mean_absolute_difference_as_percent_of_the_mean_size": 20.7, "mean_absolute_difference_in_changes_between_members_as_percent_of_their_mean_size": 28.2}, "RPBE against r²SCAN+rVV10": {"on_each_member's_sign": {"agree": 2, "disagree": 0}, "on_each_pair's_order": {"agree": 1, "disagree": 0}, "mean_difference": -0.575, "mean_absolute_difference_as_percent_of_the_mean_size": 27.6, "mean_absolute_difference_in_changes_between_members_as_percent_of_their_mean_size": 67.9}}}, {"quantity": "the reaction energy, in eV", "methods_and_checks": ["Plane-wave PAW DFT on slabs in the DFT code, with no zero-point terms. A learned potential proposed the structures, r²SCAN+rVV10 converged them, and any other method is a single point on those. This sort of step missed our check against measurements. Against 6 measured barriers to the desorption of H₂ from Si, Ge and diamond, and of HCl and HBr from Ge, with zero-point terms added and the lowest of our mechanisms for each, r²SCAN+rVV10 was off by 0.33 eV on average (15% of their mean size), and too high in 4. On the same structures the error was 0.34 eV (15%) in HSE06-D3(BJ), 0.43 eV (19%) in rev-vdW-DF2, 0.49 eV (21%) in RPBE. Of 8 differences over 0.3 eV between those cases, r²SCAN+rVV10 had the right sign in 8, and was off by 0.63 eV (39%) on average. Most of the references rest on desorption peaks with an assumed prefactor, and are uncertain by about 15%. The largest misses, on diamond, are each for one mechanism. RPBE has no dispersion term, so can put a state that dispersion binds, as it does a large adsorbed molecule, far too high. The methods' agreement is therefore also counted without it. A value “on a cluster” is a hybrid's on the slab, corrected to the named method on a cluster that is cut from it, and so isn't independent of that hybrid's."], "members": [{"member": "Cl* + H* → HCl(g), at neighbouring atoms of two dimers in one row (Ge–Cl and Ge–H)", "note": "Its own record lists a doubt.", "r²SCAN+rVV10": 2.38, "HSE06-D3(BJ)": 2.38, "rev-vdW-DF2": 1.93, "RPBE": 1.63, "ωB97M-V on a cluster": 2.47}, {"member": "H* + H* → H₂(g), at neighbouring atoms of two dimers in one row (Ge–H and Ge–H)", "r²SCAN+rVV10": 1.68, "HSE06-D3(BJ)": 1.7, "rev-vdW-DF2": 1.2, "RPBE": 1.09, "ωB97M-V on a cluster": 1.81}], "agreement": {"margin": 0.03, "all methods but RPBE and ωB97M-V on a cluster": {"on_each_member's_sign": {"agree": 2, "disagree": 0}, "on_each_pair's_order": {"agree": 1, "disagree": 0}}, "all methods": {"on_each_member's_sign": {"agree": 2, "disagree": 0}, "on_each_pair's_order": {"agree": 1, "disagree": 0}}, "HSE06-D3(BJ) against r²SCAN+rVV10": {"on_each_member's_sign": {"agree": 2, "disagree": 0}, "on_each_pair's_order": {"agree": 1, "disagree": 0}, "mean_difference": 0.01, "mean_absolute_difference_as_percent_of_the_mean_size": 0.5, "mean_absolute_difference_in_changes_between_members_as_percent_of_their_mean_size": 2.9}, "rev-vdW-DF2 against r²SCAN+rVV10": {"on_each_member's_sign": {"agree": 2, "disagree": 0}, "on_each_pair's_order": {"agree": 1, "disagree": 0}, "mean_difference": -0.465, "mean_absolute_difference_as_percent_of_the_mean_size": 22.9, "mean_absolute_difference_in_changes_between_members_as_percent_of_their_mean_size": 4.3}, "RPBE against r²SCAN+rVV10": {"on_each_member's_sign": {"agree": 2, "disagree": 0}, "on_each_pair's_order": {"agree": 1, "disagree": 0}, "mean_difference": -0.67, "mean_absolute_difference_as_percent_of_the_mean_size": 33.0, "mean_absolute_difference_in_changes_between_members_as_percent_of_their_mean_size": 22.9}, "ωB97M-V on a cluster against r²SCAN+rVV10": {"on_each_member's_sign": {"agree": 2, "disagree": 0}, "on_each_pair's_order": {"agree": 1, "disagree": 0}, "mean_difference": 0.11, "mean_absolute_difference_as_percent_of_the_mean_size": 5.4, "mean_absolute_difference_in_changes_between_members_as_percent_of_their_mean_size": 5.7}}}]}